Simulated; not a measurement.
{"formula": "K4NpO2(SO4)2Cl", "space_group": "P2/c", "property": "orbital make-up of the electronic states", "method": {"name": "r²SCAN+U (U = 1 eV on Np), with Löwdin's projections of the states", "program": "dft", "known_error": "We haven't tested it with a U on an f shell, and without a U another choice of orbitals often changes a share by 10 to 60% of itself, and typically moves a centre by 0.1 eV, or by 0.3 for an early metal's d and 0.7 for a metal's p."}, "notes": ["The DFT code projects the states on free atoms' orbitals, made orthogonal by Löwdin's method, and our own script averages over energy, so counts and shares are approximate.", "A shell's centre is the mean energy of the middle 80% of its filled states, over all its element's atoms, and its marks are the means around their 10% and 90% points. Its count includes its share of the bonds, so a formally empty shell has one too.", "What a shell has below the lowest energy that is counted, as in the 2s bands of N, O and F, is left out, so its count can be short.", "Energies are from the valence-band top, and states are counted down to −12 eV, or −17 for K 3p. A shell may have gaps between its marks, so its centre is a mean and needn't be a level. Weight in a distant band can pull a mark far out, and the centre too.", "The U lowers the filled states of the shell that it acts on and raises the empty ones, so these figures depend on its size.", "In reality the 5f states of Np are much changed by spin–orbit coupling and by correlation, which are left out, so their figures are only a rough guide.", "The shares of the highest filled and the lowest empty state are means over any states that are degenerate with them. Those within 0.3 eV can differ, since a flatter band nearby can outweigh that state.", "The rest of the states lies in shells that aren't named, such as most elements' outer s, or in no orbital, as between the atoms. Most metals' empty p shells aren't projected on, so their neighbours' counts and shares take in part of that weight.", "The d shell of Np is wide enough to take in part of the neighbours' states, so its weight in the filled states can be too high.", "The remaining notes are on the crystal's structure and ground state.", "The ground state's moments on neptunium are the spins alone, without the orbital moments that spin–orbit coupling brings. The real moments on neptunium, and their order, may be quite different, or they may vanish.", "r²SCAN+U can choose the wrong magnetic order, or give one to a crystal that really has none."], "caution": "The crystal's structure or ground state is in some doubt; see the notes after the results.", "structure": {"cell": {"a": 10.029, "b": 4.532, "c": 15.547, "beta": 115.53}, "sites": [["K", "4g", 0.1654, 0.2339, 0.1062], ["K", "4g", 0.4352, 0.2289, 0.871], ["Np", "2e", 0, 0.7399, 0.25], ["S", "4g", 0.2033, 0.3465, 0.4318], ["Cl", "2f", 0.5, 0.2662, 0.25], ["O", "4g", 0.0849, 0.2317, 0.3388], ["O", "4g", 0.1529, 0.2613, 0.7159], ["O", "4g", 0.1708, 0.2568, 0.5113], ["O", "4g", 0.189, 0.3261, 0.9199], ["O", "4g", 0.3501, 0.2532, 0.4441]], "relaxed_in": "r²SCAN+U (U = 1 eV on Np)", "starting_structure": "a calculated one from the Materials Project"}, "values": {"filled_shells": {"K 3p": {"electrons_per_atom": 6.0, "centre_eV": -12.23, "lower_mark_eV": -12.3, "upper_mark_eV": -12.1}, "Np 6d": {"electrons_per_atom": 1.5, "centre_eV": -4.16, "lower_mark_eV": -7.6, "upper_mark_eV": -2.8}, "Np 5f": {"electrons_per_atom": 3.9, "centre_eV": -1.14, "lower_mark_eV": -3.1, "upper_mark_eV": -0.1}, "S 3p": {"electrons_per_atom": 1.2, "centre_eV": -7.16, "lower_mark_eV": -7.8, "upper_mark_eV": -5.5}, "Cl 3p": {"electrons_per_atom": 5.8, "centre_eV": -1.68, "lower_mark_eV": -1.8, "upper_mark_eV": -1.5}, "O 2p": {"electrons_per_atom": 4.8, "centre_eV": -3.69, "lower_mark_eV": -7.4, "upper_mark_eV": -1.7}}, "shares_within_0.3_eV_of_the_valence_band_top_percent": {"Np 5f": 94, "O 2p": 5, "the rest": 1}, "shares_within_0.3_eV_of_the_conduction_band_bottom_percent": {"Np 5f": 98, "O 2p": 1}, "shares_of_the_highest_filled_state_percent": {"Np 5f": 90, "O 2p": 10, "the rest": 1}, "shares_of_the_lowest_empty_state_percent": {"Np 5f": 98, "O 2p": 2}, "other_spins_edge_below_the_valence_band_top_eV": 1.05, "other_spins_edge_above_the_conduction_band_bottom_eV": 0.28, "top_and_bottom_have_opposite_spins": false}, "ground_state": {"method": "r²SCAN+U", "program": "dft", "energy_above_hull_meV_per_atom": 0, "magnetic_order": "ferromagnetic", "kind_of_order_is_decided_in_this_method": false}, "notes_on_the_results": {"notes": ["The highest energy at which K 3p holds most of the states is −11.97 eV, and the next band begins 1.80 eV above that.", "The remaining notes are on the crystal's structure and ground state.", "The magnetic order is undecided, since the lowest states are too close to rank with confidence.", "An order of the f orbitals shifts atoms by up to 0.03 Å, which is averaged out in the structure that is given.", "The electrons with a U may settle in several states, and this is the lowest that a search found in this cell."]}, "run_times": {"this_property": ["r²SCAN+U single point with density of states (36 atoms, 54 k-points, 288-point k-mesh for the density of states, spin-polarised): 5.0 min on 16 vCPUs (AMD EPYC)."]}}